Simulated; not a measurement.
{"material": "CuGa₂ on β-Ga₂O₃(001)", "family": "contacts to zinc oxide and gallium oxide", "design": {"semiconductor": "beta-Ga2O3", "face": "(001)", "contact": "CuGa2"}, "name": "CuGa₂ on β-Ga₂O₃(001)", "semiconductor": "beta-Ga2O3", "semiconductor_face": "(001)", "contact": "CuGa2", "contact_structure": "relaxed from COD 1524302", "contact_space_group": "P4/mmm", "spin": "none, so any magnetic order is left out", "terminating_element": null, "segregated_element": null, "method": "Periodic cells of alternating semiconductor and contact, each with two interfaces and its own orientation of the contact, which takes the strain. The learned potential PET-MAD chose each cell's endings and arrangement. The DFT code then relaxed all but the semiconductor's middle in r²SCAN (PAW, 480 eV). A barrier joins r²SCAN's Fermi level to the bulk's HSE06 band edges through the electrostatic potential in that middle. It and the interface energy are means of the cell's two interfaces. The interface energy is against the bulk semiconductor and the strained contact, whose strain energy is the learned potential's, at the chemical potentials given, which are in the middle of any range that is left free, and against the pure element for any added atoms. That with no reservoir has each cell at the potentials that favour it least, of those that the two crystals allow. A relaxation has settled once its forces are under 0.12 eV/Å and the next step promises under 0.03 eV, or once they are under 0.35 eV/Å and two steps have gained under 0.03 eV.", "check_against_measurements": {"summary": "This method failed its comparison with measurements on such contacts. Against published electron barriers of 28 contacts on ZnO and β-Ga₂O₃, it was 0.57 eV off (root mean square), and 0.28 eV too low on average. The difference between two contacts was 0.75 eV off, which is worse than the 0.25 eV of predicting none, as it makes barriers vary with the metal far more than measured ones do. Compounds and interface energies are unchecked. That comparison came before the search was made to favour stoichiometric faces, and a rerun of most of its cases was still worse than predicting none. The calculated gaps of ZnO and β-Ga₂O₃ are only 2.50 and 4.19 eV, against a measured 3.35 (as quoted in Allen's thesis, University of Canterbury, 2008) and 4.88 (as quoted by Mock et al., Physical Review B 96, 245205, 2017), so hole barriers are probably too low. So these values are this method's, and aren't known to be a real contact's.", "properties": {}}, "notes": ["every interface is clean and at 0 K; the search lets the outer 3 to 4 Å of each crystal mix, which for a reactive metal can take up most or all of the contact, as that may be only 11 Å thick", "the search is short and can miss the lowest arrangement, and the barriers have no image lowering or band bending", "the k-mesh is shifted to leave out the zone's centre, so states at a band's very edge aren't sampled; a negative barrier means that the Fermi level lies in the band, and its size is rough", "in choosing the cells, any more or less O than a stoichiometric face has was priced at whichever end of the semiconductor's range of chemical potentials favours it least"], "caution": "Some of these results are doubtful; see the notes after them.", "electron_barrier_eV": 1.32, "hole_barrier_eV": 2.87, "hse06_band_gap_eV": 4.19, "interface_energy_J_per_m2": 0.95, "interface_energy_with_no_reservoir_J_per_m2": 0.97, "values_are": "means over the cells", "cells_without_a_result": 0, "barrier_standard_error_eV": 0.16, "barrier_standard_error_is": "from the 0.27 eV by which such a contact's cells usually scatter", "chemical_potentials_against_the_elements_eV": {"Ga": -0.06, "O": -3.44, "Cu": -0.12}, "cells": [{"contact_face": "(001)", "contact_strains_percent": [4.8, -0.4], "area_angstrom2": 74.5, "formula": "Cu27Ga116O96", "electron_barrier_eV": 1.32, "hole_barrier_eV": 2.86, "interface_energy_J_per_m2": 0.88, "k_mesh": [4, 2, 1], "largest_force_eV_per_angstrom": 0.077, "relaxation_settled": true, "thickest_mixed_layer_angstrom": 0.0, "contact_atoms": 79, "contact_atoms_over_3.6_angstrom_from_the_semiconductors": 63, "structure_from_the_learned_potential": {"lattice_angstrom": [[-1.519, 6.128, 0.0], [-12.153, 0.0, 0.0], [-4.593, -0.482, 39.552]], "species": ["Ga", "Ga", "Ga", "Ga", "Ga", "Ga", "Ga", "Ga", "Ga", "Cu", "Cu", "Cu", "Cu", "Cu", "Cu", "Cu", "Cu", "Cu", "Ga", "Ga", "Ga", "Ga", "Ga", "Ga", "Ga", "Ga", "O", "O", "O", "O", "Ga", "Ga", "Ga", "Ga", "O", "O", "O", "O", "Ga", "Ga", "Ga", "Ga", "O", "O", "O", "O", "O", "O", "O", "O", "Ga", "Ga", "Ga", "Ga", "O", "O", "O", "O", "Ga", "Ga", "Ga", "Ga", "O", "O", "O", "O", "O", "O", "O", "O", "Ga", "Ga", "Ga", "Ga", "O", "O", "O", "O", "Ga", "Ga", "Ga", "Ga", "O", "O", "O", "O", "O", "O", "O", "O", "Ga", "Ga", "Ga", "Ga", "O", "O", "O", "O", "Ga", "Ga", "Ga", "Ga", "O", "O", "O", "O", "O", "O", "O", "O", "Ga", "Ga", "Ga", "Ga", "O", "O", "O", "O", "Ga", "Ga", "Ga", "Ga", "O", "O", "O", "O", "O", "O", "O", "O", "Ga", "Ga", "Ga", "Ga", "O", "O", "O", "O", "Ga", "Ga", "Ga", "Ga", "O", "O", "O", "O", "O", "O", "O", "O", "Ga", "Ga", "Ga", "Ga", "O", "O", "O", "O", "Ga", "Ga", "Ga", "Ga", "O", "O", "O", "O", "O", "O", "O", "O", "Ga", "Ga", "Ga", "Ga", "O", "O", "O", "O", "Ga", "Ga", "Ga", "Ga", "O", "O", "O", "O", "Ga", "Ga", "Ga", "Ga", "Ga", "Ga", "Ga", "Ga", "Cu", "Cu", "Cu", "Cu", "Cu", "Cu", "Cu", "Cu", "Cu", "Ga", "Ga", "Ga", "Ga", "Ga", "Ga", "Ga", "Ga", "Ga", "Ga", "Ga", "Ga", "Ga", "Ga", "Ga", "Ga", "Ga", "Ga", "Cu", "Cu", "Cu", "Cu", "Cu", "Cu", "Cu", "Cu", "Cu", "Ga", "Ga", "Ga", "Ga", "Ga", "Ga", "Ga", "Ga", "Ga"], "cartesian_positions_angstrom": [[-11.245, 0.016, -15.747], [-4.597, 1.096, -15.75], [-6.784, 4.453, -15.732], [-1.84, 0.547, -15.704], [-10.583, 2.726, -15.693], [-1.255, 3.271, -15.661], [-4.023, 3.837, -15.677], [-7.514, 1.805, -15.63], [-9.86, 5.424, -15.651], [-8.692, 3.64, -14.328], [-11.748, 4.492, -14.211], [-6.218, 0.023, -14.151], [-2.337, 4.998, -14.115], [-5.718, 2.698, -14.104], [-9.474, 1.126, -14.088], [-5.06, 5.562, -14.09], [-12.238, 1.652, -13.975], [-2.925, 2.158, -13.978], [-10.419, 3.09, -12.644], [-7.057, 4.275, -12.57], [-1.191, 3.472, -12.532], [-4.143, 3.881, -12.519], [-10.923, 0.058, -12.497], [-1.718, 0.515, -12.488], [-7.863, 0.324, -12.487], [-4.664, 0.992, -12.476], [-4.582, 0.285, -10.75], [-7.642, 0.11, -10.703], [-1.558, 0.208, -10.683], [-10.685, 0.098, -10.679], [-7.546, 3.428, -10.234], [-10.593, 3.322, -10.176], [-4.51, 3.394, -10.15], [-1.472, 3.335, -10.116], [-6.056, 2.378, -9.896], [-9.03, 2.354, -9.884], [-3.014, 2.375, -9.748], [-12.104, 2.339, -9.729], [-6.089, 0.489, -9.502], [-9.129, 0.453, -9.489], [-3.062, 0.483, -9.476], [-12.171, 0.446, -9.469], [-10.624, 4.678, -8.868], [-7.586, 4.726, -8.869], [-4.578, 4.727, -8.838], [-1.531, 4.694, -8.823], [-7.591, 0.616, -8.124], [-4.568, 0.632, -8.11], [-10.608, 0.607, -8.108], [-1.519, 0.612, -8.088], [-9.112, 4.844, -7.43], [-6.084, 4.856, -7.417], [-12.148, 4.841, -7.406], [-3.041, 4.856, -7.391], [-6.08, 2.945, -7.127], [-9.117, 2.937, -7.13], [-12.154, 2.944, -7.071], [-3.04, 2.954, -7.073], [-7.597, 1.954, -6.804], [-10.633, 1.949, -6.793], [-1.523, 1.954, -6.781], [-4.562, 1.963, -6.788], [-1.512, 5.225, -6.263], [-10.625, 5.209, -6.275], [-7.602, 5.207, -6.274], [-4.568, 5.218, -6.265], [-10.631, 1.476, -5.03], [-7.596, 1.484, -5.038], [-4.562, 1.478, -5.029], [-1.521, 1.471, -5.023], [-1.519, 4.751, -4.484], [-10.634, 4.751, -4.484], [-7.596, 4.751, -4.484], [-4.557, 4.751, -4.484], [-12.153, 3.757, -4.196], [-9.115, 3.757, -4.196], [-6.076, 3.757, -4.196], [-3.038, 3.757, -4.196], [-12.153, 1.848, -3.866], [-9.115, 1.848, -3.866], [-6.076, 1.848, -3.866], [-3.038, 1.848, -3.866], [-1.519, 6.085, -3.178], [-10.634, 6.085, -3.178], [-7.596, 6.085, -3.178], [-4.557, 6.085, -3.178], [-10.634, 2.013, -2.462], [-7.596, 2.013, -2.462], [-4.557, 2.013, -2.462], [-1.519, 2.013, -2.462], [-10.634, 0.123, -1.775], [-7.596, 0.123, -1.775], [-4.557, 0.123, -1.775], [-1.519, 0.123, -1.775], [-12.153, 4.341, -1.445], [-9.115, 4.341, -1.445], [-6.076, 4.341, -1.445], [-3.038, 4.341, -1.445], [-10.634, 3.348, -1.156], [-7.596, 3.348, -1.156], [-4.557, 3.348, -1.156], [-1.519, 3.348, -1.156], [-12.153, 0.476, -0.616], [-9.115, 0.476, -0.616], [-6.076, 0.476, -0.616], [-3.038, 0.476, -0.616], [-10.634, 2.88, 0.616], [-7.596, 2.88, 0.616], [-4.557, 2.88, 0.616], [-1.519, 2.88, 0.616], [-12.153, 0.008, 1.156], [-9.115, 0.008, 1.156], [-6.076, 0.008, 1.156], [-3.038, 0.008, 1.156], [-12.153, 5.143, 1.445], [-9.115, 5.143, 1.445], [-6.076, 5.143, 1.445], [-3.038, 5.143, 1.445], [-12.153, 3.233, 1.775], [-9.115, 3.233, 1.775], [-6.076, 3.233, 1.775], [-3.038, 3.233, 1.775], [-12.153, 1.343, 2.462], [-9.115, 1.343, 2.462], [-6.076, 1.343, 2.462], [-3.038, 1.343, 2.462], [-10.634, 3.399, 3.178], [-7.596, 3.399, 3.178], [-4.557, 3.399, 3.178], [-1.519, 3.399, 3.178], [-10.634, 1.509, 3.866], [-7.596, 1.509, 3.866], [-4.557, 1.509, 3.866], [-1.519, 1.509, 3.866], [-12.153, 5.727, 4.196], [-9.115, 5.727, 4.196], [-6.076, 5.727, 4.196], [-3.038, 5.727, 4.196], [-10.634, 4.734, 4.484], [-7.596, 4.734, 4.484], [-4.557, 4.734, 4.484], [-1.519, 4.734, 4.484], [-12.153, 1.873, 5.038], [-9.118, 1.881, 5.03], [-6.075, 1.887, 5.023], [-3.034, 1.88, 5.03], [-10.644, 4.278, 6.275], [-7.603, 4.26, 6.263], [-4.548, 4.267, 6.265], [-1.514, 4.279, 6.274], [-6.072, 1.402, 6.781], [-3.032, 1.394, 6.789], [-9.114, 1.408, 6.793], [-12.15, 1.403, 6.804], [-7.594, 0.412, 7.07], [-4.554, 0.402, 7.071], [-10.63, 0.42, 7.129], [-1.514, 0.412, 7.128], [-6.076, 4.628, 7.392], [-9.12, 4.643, 7.405], [-3.032, 4.628, 7.416], [-12.157, 4.64, 7.43], [-6.076, 2.744, 8.087], [-3.028, 2.726, 8.109], [-9.14, 2.751, 8.108], [-12.158, 2.74, 8.124], [-7.586, 4.789, 8.824], [-4.537, 4.758, 8.838], [-1.532, 4.759, 8.868], [-10.644, 4.808, 8.867], [-7.578, 2.909, 9.468], [-4.535, 2.873, 9.474], [-10.622, 2.903, 9.488], [-1.508, 2.868, 9.502], [-7.643, 1.016, 9.73], [-4.58, 0.981, 9.748], [-10.718, 1.002, 9.883], [-1.54, 0.979, 9.898], [-7.641, 6.15, 10.115], [-4.603, 6.091, 10.149], [-9.156, 0.036, 10.173], [-1.568, 6.057, 10.234], [-9.065, 3.259, 10.678], [-6.039, 3.147, 10.683], [-12.108, 3.251, 10.702], [-3.017, 3.072, 10.749], [-2.938, 2.36, 12.468], [-11.886, 3.047, 12.485], [-5.882, 2.837, 12.485], [-8.838, 3.286, 12.494], [-4.979, 5.593, 12.512], [-7.928, 6.005, 12.529], [-2.062, 5.209, 12.566], [-9.33, 0.259, 12.639], [-7.511, 1.701, 13.974], [-4.674, 1.193, 13.974], [-4.055, 3.917, 14.087], [-10.287, 2.222, 14.086], [-1.89, 0.655, 14.1], [-6.782, 4.476, 14.112], [-1.382, 3.325, 14.148], [-9.528, 4.982, 14.206], [-12.57, 5.826, 14.329], [-12.239, 1.531, 15.622], [-11.409, 4.04, 15.653], [-6.346, 0.072, 15.655], [-5.097, 5.634, 15.672], [-9.166, 0.62, 15.689], [-5.76, 2.796, 15.701], [-2.336, 5.017, 15.728], [-8.51, 3.328, 15.743], [-3.005, 2.248, 15.75], [-5.758, 2.803, 18.178], [-8.62, 3.442, 18.208], [-11.495, 4.152, 18.165], [-2.223, 4.829, 18.217], [-5.085, 5.537, 18.188], [-6.425, 0.055, 18.161], [-9.295, 0.733, 18.189], [-12.179, 1.431, 18.134], [-2.895, 2.125, 18.219], [-6.855, 4.498, 19.774], [-9.7, 5.159, 19.759], [-12.617, 5.87, 19.765], [-1.768, 0.432, 19.784], [-4.692, 1.115, 19.774], [-7.499, 1.75, 19.774], [-10.421, 2.433, 19.764], [-1.093, 3.122, 19.784], [-4.008, 3.834, 19.79], [-5.766, 2.808, 21.386], [-8.624, 3.453, 21.361], [-11.486, 4.16, 21.332], [-2.214, 4.837, 21.386], [-5.088, 5.548, 21.339], [-6.432, 0.06, 21.37], [-9.294, 0.736, 21.331], [-12.163, 1.43, 21.412], [-2.895, 2.128, 21.361]]}, "structure_relaxed_in_r2scan": {"lattice_angstrom": [[-1.519, 6.128, 0.0], [-12.153, 0.0, 0.0], [-4.548, -0.474, 39.473]], "species": ["Ga", "Ga", "Ga", "Ga", "Ga", "Ga", "Ga", "Ga", "Ga", "Cu", "Cu", "Cu", "Cu", "Cu", "Cu", "Cu", "Cu", "Cu", "Ga", "Ga", "Ga", "Ga", "Ga", "Ga", "Ga", "Ga", "O", "O", "O", "O", "Ga", "Ga", "Ga", "Ga", "O", "O", "O", "O", "Ga", "Ga", "Ga", "Ga", "O", "O", "O", "O", "O", "O", "O", "O", "Ga", "Ga", "Ga", "Ga", "O", "O", "O", "O", "Ga", "Ga", "Ga", "Ga", "O", "O", "O", "O", "O", "O", "O", "O", "Ga", "Ga", "Ga", "Ga", "O", "O", "O", "O", "Ga", "Ga", "Ga", "Ga", "O", "O", "O", "O", "O", "O", "O", "O", "Ga", "Ga", "Ga", "Ga", "O", "O", "O", "O", "Ga", "Ga", "Ga", "Ga", "O", "O", "O", "O", "O", "O", "O", "O", "Ga", "Ga", "Ga", "Ga", "O", "O", "O", "O", "Ga", "Ga", "Ga", "Ga", "O", "O", "O", "O", "O", "O", "O", "O", "Ga", "Ga", "Ga", "Ga", "O", "O", "O", "O", "Ga", "Ga", "Ga", "Ga", "O", "O", "O", "O", "O", "O", "O", "O", "Ga", "Ga", "Ga", "Ga", "O", "O", "O", "O", "Ga", "Ga", "Ga", "Ga", "O", "O", "O", "O", "O", "O", "O", "O", "Ga", "Ga", "Ga", "Ga", "O", "O", "O", "O", "Ga", "Ga", "Ga", "Ga", "O", "O", "O", "O", "Ga", "Ga", "Ga", "Ga", "Ga", "Ga", "Ga", "Ga", "Cu", "Cu", "Cu", "Cu", "Cu", "Cu", "Cu", "Cu", "Cu", "Ga", "Ga", "Ga", "Ga", "Ga", "Ga", "Ga", "Ga", "Ga", "Ga", "Ga", "Ga", "Ga", "Ga", "Ga", "Ga", "Ga", "Ga", "Cu", "Cu", "Cu", "Cu", "Cu", "Cu", "Cu", "Cu", "Cu", "Ga", "Ga", "Ga", "Ga", "Ga", "Ga", "Ga", "Ga", "Ga"], "cartesian_positions_angstrom": [[-11.233, 0.02, -15.714], [-4.595, 1.1, -15.716], [-6.789, 4.444, -15.68], [-1.839, 0.546, -15.689], [-10.636, 2.744, -15.652], [-1.257, 3.28, -15.654], [-4.014, 3.852, -15.67], [-7.512, 1.841, -15.51], [-9.879, 5.467, -15.602], [-8.759, 3.692, -14.313], [-11.775, 4.504, -14.19], [-6.237, 0.015, -14.146], [-2.342, 5.005, -14.101], [-5.644, 2.688, -14.093], [-9.487, 1.17, -14.077], [-5.074, 5.522, -14.084], [-12.272, 1.641, -13.972], [-2.915, 2.167, -13.981], [-10.496, 3.09, -12.646], [-7.022, 4.241, -12.598], [-1.206, 3.479, -12.528], [-4.112, 3.868, -12.502], [-10.92, 0.078, -12.494], [-1.745, 0.508, -12.477], [-7.889, 0.272, -12.49], [-4.651, 0.952, -12.478], [-4.573, 0.298, -10.726], [-7.636, 0.116, -10.691], [-1.559, 0.223, -10.664], [-10.686, 0.1, -10.667], [-7.538, 3.437, -10.258], [-10.588, 3.319, -10.182], [-4.499, 3.41, -10.149], [-1.461, 3.338, -10.121], [-6.049, 2.394, -9.873], [-9.019, 2.363, -9.866], [-3.008, 2.389, -9.711], [-12.096, 2.343, -9.688], [-6.086, 0.503, -9.501], [-9.124, 0.462, -9.49], [-3.06, 0.5, -9.462], [-12.17, 0.455, -9.464], [-10.623, 4.68, -8.852], [-7.581, 4.728, -8.859], [-4.574, 4.735, -8.813], [-1.526, 4.7, -8.804], [-7.587, 0.624, -8.114], [-4.569, 0.639, -8.093], [-10.601, 0.613, -8.097], [-1.516, 0.621, -8.071], [-9.11, 4.852, -7.443], [-6.083, 4.866, -7.426], [-12.144, 4.85, -7.415], [-3.038, 4.867, -7.398], [-6.08, 2.956, -7.1], [-9.115, 2.947, -7.106], [-12.152, 2.957, -7.039], [-3.04, 2.968, -7.04], [-7.596, 1.962, -6.808], [-10.632, 1.958, -6.797], [-1.521, 1.967, -6.783], [-4.561, 1.973, -6.79], [-1.509, 5.227, -6.251], [-10.621, 5.207, -6.265], [-7.601, 5.203, -6.265], [-4.567, 5.22, -6.253], [-10.63, 1.491, -5.022], [-7.595, 1.498, -5.03], [-4.561, 1.492, -5.021], [-1.52, 1.486, -5.014], [-1.519, 4.751, -4.484], [-10.634, 4.751, -4.484], [-7.596, 4.751, -4.484], [-4.557, 4.751, -4.484], [-12.153, 3.757, -4.196], [-9.115, 3.757, -4.196], [-6.076, 3.757, -4.196], [-3.038, 3.757, -4.196], [-12.153, 1.848, -3.866], [-9.115, 1.848, -3.866], [-6.076, 1.848, -3.866], [-3.038, 1.848, -3.866], [-1.519, 6.085, -3.178], [-10.634, 6.085, -3.178], [-7.596, 6.085, -3.178], [-4.557, 6.085, -3.178], [-10.634, 2.013, -2.462], [-7.596, 2.013, -2.462], [-4.557, 2.013, -2.462], [-1.519, 2.013, -2.462], [-10.634, 0.123, -1.775], [-7.596, 0.123, -1.775], [-4.557, 0.123, -1.775], [-1.519, 0.123, -1.775], [-12.153, 4.341, -1.445], [-9.115, 4.341, -1.445], [-6.076, 4.341, -1.445], [-3.038, 4.341, -1.445], [-10.634, 3.348, -1.156], [-7.596, 3.348, -1.156], [-4.557, 3.348, -1.156], [-1.519, 3.348, -1.156], [-12.153, 0.476, -0.616], [-9.115, 0.476, -0.616], [-6.076, 0.476, -0.616], [-3.038, 0.476, -0.616], [-10.634, 2.88, 0.616], [-7.596, 2.88, 0.616], [-4.557, 2.88, 0.616], [-1.519, 2.88, 0.616], [-12.153, 0.008, 1.156], [-9.115, 0.008, 1.156], [-6.076, 0.008, 1.156], [-3.038, 0.008, 1.156], [-12.153, 5.143, 1.445], [-9.115, 5.143, 1.445], [-6.076, 5.143, 1.445], [-3.038, 5.143, 1.445], [-12.153, 3.233, 1.775], [-9.115, 3.233, 1.775], [-6.076, 3.233, 1.775], [-3.038, 3.233, 1.775], [-12.153, 1.343, 2.462], [-9.115, 1.343, 2.462], [-6.076, 1.343, 2.462], [-3.038, 1.343, 2.462], [-10.634, 3.399, 3.178], [-7.596, 3.399, 3.178], [-4.557, 3.399, 3.178], [-1.519, 3.399, 3.178], [-10.634, 1.509, 3.866], [-7.596, 1.509, 3.866], [-4.557, 1.509, 3.866], [-1.519, 1.509, 3.866], [-12.153, 5.727, 4.196], [-9.115, 5.727, 4.196], [-6.076, 5.727, 4.196], [-3.038, 5.727, 4.196], [-10.634, 4.734, 4.484], [-7.596, 4.734, 4.484], [-4.557, 4.734, 4.484], [-1.519, 4.734, 4.484], [-12.154, 1.857, 5.03], [-9.119, 1.865, 5.023], [-6.075, 1.87, 5.015], [-3.035, 1.864, 5.021], [-10.649, 4.278, 6.265], [-7.608, 4.258, 6.252], [-4.55, 4.266, 6.254], [-1.516, 4.282, 6.266], [-6.076, 1.389, 6.784], [-3.037, 1.383, 6.791], [-9.119, 1.398, 6.798], [-12.155, 1.395, 6.809], [-7.598, 0.399, 7.04], [-4.558, 0.389, 7.042], [-10.635, 0.41, 7.106], [-1.518, 0.4, 7.102], [-6.079, 4.617, 7.399], [-9.126, 4.634, 7.416], [-3.034, 4.618, 7.427], [-12.161, 4.633, 7.445], [-6.083, 2.736, 8.072], [-3.03, 2.717, 8.095], [-9.152, 2.743, 8.098], [-12.165, 2.733, 8.116], [-7.592, 4.785, 8.806], [-4.546, 4.749, 8.815], [-1.539, 4.756, 8.862], [-10.649, 4.804, 8.853], [-7.583, 2.902, 9.466], [-4.541, 2.856, 9.464], [-10.629, 2.894, 9.493], [-1.514, 2.853, 9.504], [-7.657, 1.014, 9.69], [-4.594, 0.967, 9.714], [-10.736, 0.994, 9.867], [-1.553, 0.962, 9.877], [-7.66, 6.146, 10.123], [-4.621, 6.073, 10.152], [-9.166, 0.038, 10.182], [-1.582, 6.047, 10.261], [-9.068, 3.255, 10.669], [-6.042, 3.132, 10.667], [-12.117, 3.242, 10.694], [-3.029, 3.058, 10.729], [-2.955, 2.403, 12.48], [-11.865, 3.094, 12.495], [-5.858, 2.846, 12.48], [-8.839, 3.274, 12.496], [-5.016, 5.613, 12.504], [-7.921, 6.001, 12.531], [-2.101, 5.243, 12.603], [-9.261, 0.265, 12.646], [-7.487, 1.713, 13.976], [-4.692, 1.185, 13.985], [-4.051, 3.961, 14.088], [-10.272, 2.18, 14.08], [-1.969, 0.665, 14.098], [-6.786, 4.474, 14.104], [-1.369, 3.332, 14.15], [-9.51, 4.975, 14.193], [-12.508, 5.777, 14.315], [-12.246, 1.503, 15.508], [-11.398, 4.005, 15.614], [-6.351, 0.071, 15.656], [-5.114, 5.627, 15.675], [-9.122, 0.609, 15.659], [-5.768, 2.806, 15.694], [-2.333, 5.035, 15.681], [-8.528, 3.332, 15.717], [-3.014, 2.253, 15.721], [-5.737, 2.798, 18.179], [-8.636, 3.465, 18.188], [-11.492, 4.16, 18.142], [-2.194, 4.823, 18.17], [-5.054, 5.532, 18.185], [-6.419, 0.091, 18.158], [-9.311, 0.754, 18.158], [-12.17, 1.449, 18.051], [-2.855, 2.13, 18.194], [-6.842, 4.504, 19.739], [-9.715, 5.177, 19.722], [-12.633, 5.897, 19.703], [-1.72, 0.447, 19.726], [-4.645, 1.107, 19.738], [-7.518, 1.772, 19.741], [-10.441, 2.429, 19.753], [-1.052, 3.109, 19.777], [-3.964, 3.828, 19.759], [-5.745, 2.789, 21.319], [-8.628, 3.473, 21.296], [-11.489, 4.183, 21.306], [-2.191, 4.846, 21.342], [-5.047, 5.541, 21.29], [-6.427, 0.082, 21.3], [-9.308, 0.747, 21.285], [-12.146, 1.43, 21.425], [-2.853, 2.122, 21.322]]}}, {"contact_face": "(001)", "contact_strains_percent": [5.8, -4.8], "area_angstrom2": 55.9, "formula": "Cu21Ga88O72", "electron_barrier_eV": 1.34, "hole_barrier_eV": 2.84, "interface_energy_J_per_m2": 0.87, "k_mesh": [4, 4, 1], "largest_force_eV_per_angstrom": 0.074, "relaxation_settled": true, "thickest_mixed_layer_angstrom": 0.0, "contact_atoms": 61, "contact_atoms_over_3.6_angstrom_from_the_semiconductors": 49, "structure_from_the_learned_potential": {"lattice_angstrom": [[-1.519, 6.128, 0.0], [-9.115, 0.0, 0.0], [1.055, -2.267, 39.8]], "species": ["Ga", "Ga", "Ga", "Ga", "Ga", "Ga", "Ga", "Cu", "Cu", "Cu", "Cu", "Cu", "Cu", "Cu", "Ga", "Ga", "Ga", "Ga", "Ga", "Ga", "O", "O", "O", "Ga", "Ga", "Ga", "O", "O", "O", "Ga", "Ga", "Ga", "O", "O", "O", "O", "O", "O", "Ga", "Ga", "Ga", "O", "O", "O", "Ga", "Ga", "Ga", "O", "O", "O", "O", "O", "O", "Ga", "Ga", "Ga", "O", "O", "O", "Ga", "Ga", "Ga", "O", "O", "O", "O", "O", "O", "Ga", "Ga", "Ga", "O", "O", "O", "Ga", "Ga", "Ga", "O", "O", "O", "O", "O", "O", "Ga", "Ga", "Ga", "O", "O", "O", "Ga", "Ga", "Ga", "O", "O", "O", "O", "O", "O", "Ga", "Ga", "Ga", "O", "O", "O", "Ga", "Ga", "Ga", "O", "O", "O", "O", "O", "O", "Ga", "Ga", "Ga", "O", "O", "O", "Ga", "Ga", "Ga", "O", "O", "O", "O", "O", "O", "Ga", "Ga", "Ga", "O", "O", "O", "Ga", "Ga", "Ga", "O", "O", "O", "Ga", "Ga", "Ga", "Ga", "Ga", "Ga", "Cu", "Cu", "Cu", "Cu", "Cu", "Cu", "Cu", "Ga", "Ga", "Ga", "Ga", "Ga", "Ga", "Ga", "Ga", "Ga", "Ga", "Ga", "Ga", "Ga", "Ga", "Cu", "Cu", "Cu", "Cu", "Cu", "Cu", "Cu", "Ga", "Ga", "Ga", "Ga", "Ga", "Ga", "Ga"], "cartesian_positions_angstrom": [[-4.65, 0.98, -15.803], [-6.836, 4.429, -15.815], [-1.964, 0.229, -15.79], [-1.409, 2.88, -15.779], [-9.807, 5.527, -15.746], [-4.13, 3.636, -15.765], [-7.531, 1.863, -15.697], [-8.722, 3.746, -14.35], [-2.498, 4.685, -14.189], [-6.244, -0.004, -14.164], [-5.758, 2.612, -14.122], [-5.172, 5.364, -14.099], [-9.409, 1.287, -14.087], [-3.0, 1.926, -13.992], [-1.25, 3.242, -12.598], [-7.085, 4.189, -12.569], [-4.176, 3.711, -12.518], [-7.893, 0.243, -12.494], [-1.77, 0.254, -12.496], [-4.691, 0.889, -12.477], [-4.587, 0.258, -10.736], [-7.648, 0.106, -10.698], [-1.56, 0.154, -10.677], [-7.543, 3.416, -10.221], [-1.475, 3.336, -10.155], [-4.511, 3.361, -10.132], [-6.06, 2.361, -9.86], [-9.032, 2.361, -9.851], [-2.999, 2.359, -9.736], [-6.095, 0.474, -9.496], [-9.129, 0.464, -9.481], [-3.057, 0.467, -9.476], [-7.587, 4.72, -8.86], [-1.52, 4.689, -8.85], [-4.576, 4.711, -8.833], [-7.593, 0.616, -8.116], [-4.561, 0.621, -8.107], [-1.504, 0.616, -8.102], [-9.115, 4.848, -7.42], [-6.081, 4.851, -7.41], [-3.037, 4.85, -7.403], [-6.078, 2.941, -7.114], [-9.118, 2.942, -7.115], [-3.041, 2.95, -7.072], [-7.598, 1.954, -6.8], [-1.521, 1.955, -6.788], [-4.56, 1.954, -6.788], [-1.514, 5.214, -6.268], [-7.599, 5.209, -6.27], [-4.559, 5.22, -6.266], [-7.596, 1.48, -5.035], [-4.56, 1.472, -5.028], [-1.518, 1.474, -5.028], [-1.519, 4.751, -4.484], [-7.596, 4.751, -4.484], [-4.557, 4.751, -4.484], [-9.115, 3.757, -4.196], [-6.076, 3.757, -4.196], [-3.038, 3.757, -4.196], [-9.115, 1.848, -3.866], [-6.076, 1.848, -3.866], [-3.038, 1.848, -3.866], [-1.519, 6.085, -3.178], [-7.596, 6.085, -3.178], [-4.557, 6.085, -3.178], [-7.596, 2.013, -2.462], [-4.557, 2.013, -2.462], [-1.519, 2.013, -2.462], [-7.596, 0.123, -1.775], [-4.557, 0.123, -1.775], [-1.519, 0.123, -1.775], [-9.115, 4.341, -1.445], [-6.076, 4.341, -1.445], [-3.038, 4.341, -1.445], [-7.596, 3.348, -1.156], [-4.557, 3.348, -1.156], [-1.519, 3.348, -1.156], [-9.115, 0.476, -0.616], [-6.076, 0.476, -0.616], [-3.038, 0.476, -0.616], [-7.596, 2.88, 0.616], [-4.557, 2.88, 0.616], [-1.519, 2.88, 0.616], [-9.115, 0.008, 1.156], [-6.076, 0.008, 1.156], [-3.038, 0.008, 1.156], [-9.115, 5.143, 1.445], [-6.076, 5.143, 1.445], [-3.038, 5.143, 1.445], [-9.115, 3.233, 1.775], [-6.076, 3.233, 1.775], [-3.038, 3.233, 1.775], [-9.115, 1.343, 2.462], [-6.076, 1.343, 2.462], [-3.038, 1.343, 2.462], [-7.596, 3.399, 3.178], [-4.557, 3.399, 3.178], [-1.519, 3.399, 3.178], [-7.596, 1.509, 3.866], [-4.557, 1.509, 3.866], [-1.519, 1.509, 3.866], [-9.115, 5.727, 4.196], [-6.076, 5.727, 4.196], [-3.038, 5.727, 4.196], [-7.596, 4.734, 4.484], [-4.557, 4.734, 4.484], [-1.519, 4.734, 4.484], [-9.116, 1.884, 5.029], [-6.074, 1.885, 5.028], [-3.038, 1.878, 5.034], [-7.594, 4.265, 6.266], [-4.555, 4.276, 6.27], [-1.524, 4.273, 6.27], [-6.073, 1.402, 6.788], [-9.112, 1.402, 6.789], [-3.035, 1.403, 6.799], [-7.592, 0.407, 7.073], [-1.516, 0.415, 7.114], [-4.555, 0.414, 7.111], [-9.117, 4.634, 7.404], [-6.074, 4.633, 7.409], [-3.04, 4.637, 7.42], [-9.13, 2.742, 8.102], [-6.074, 2.735, 8.105], [-3.042, 2.741, 8.114], [-7.58, 4.774, 8.833], [-1.52, 4.794, 8.853], [-4.567, 4.764, 8.857], [-7.578, 2.889, 9.475], [-1.506, 2.893, 9.481], [-4.542, 2.882, 9.493], [-7.636, 0.996, 9.738], [-1.598, 0.996, 9.85], [-4.574, 0.996, 9.854], [-7.641, 6.124, 10.13], [-1.563, 6.148, 10.157], [-4.609, 6.073, 10.213], [-9.074, 3.206, 10.678], [-2.99, 3.244, 10.7], [-6.048, 3.1, 10.733], [-5.945, 2.475, 12.472], [-2.76, 3.039, 12.487], [-8.866, 3.113, 12.494], [-7.967, 5.78, 12.516], [-5.059, 5.3, 12.559], [-0.27, 0.104, 12.602], [-7.633, 1.44, 13.989], [-1.219, 2.084, 14.089], [-6.971, 4.128, 14.098], [-4.86, 0.76, 14.116], [-4.389, 3.379, 14.16], [-9.638, 4.806, 14.192], [-3.444, 5.764, 14.36], [-3.097, 1.501, 15.705], [-2.342, 3.965, 15.73], [-8.009, 5.852, 15.76], [-9.214, 0.476, 15.775], [-8.658, 3.127, 15.789], [-5.975, 2.376, 15.802], [-5.315, 5.056, 15.822], [-5.87, 2.307, 18.283], [-8.696, 3.163, 18.271], [-2.382, 4.053, 18.238], [-5.225, 4.913, 18.307], [-8.04, 5.798, 18.266], [-0.222, 0.539, 18.278], [-3.049, 1.407, 18.221], [-6.996, 4.067, 19.917], [-9.759, 4.925, 19.913], [-3.483, 5.802, 19.901], [-4.791, 0.551, 19.901], [-7.604, 1.426, 19.898], [-1.339, 2.308, 19.883], [-4.095, 3.162, 19.883], [-5.865, 2.312, 21.5], [-8.711, 3.17, 21.549], [-2.394, 4.06, 21.528], [-5.218, 4.916, 21.515], [-8.044, 5.813, 21.583], [-0.233, 0.56, 21.52], [-3.052, 1.423, 21.53]]}, "structure_relaxed_in_r2scan": {"lattice_angstrom": [[-1.519, 6.128, 0.0], [-9.115, 0.0, 0.0], [1.087, -2.175, 39.708]], "species": ["Ga", "Ga", "Ga", "Ga", "Ga", "Ga", "Ga", "Cu", "Cu", "Cu", "Cu", "Cu", "Cu", "Cu", "Ga", "Ga", "Ga", "Ga", "Ga", "Ga", "O", "O", "O", "Ga", "Ga", "Ga", "O", "O", "O", "Ga", "Ga", "Ga", "O", "O", "O", "O", "O", "O", "Ga", "Ga", "Ga", "O", "O", "O", "Ga", "Ga", "Ga", "O", "O", "O", "O", "O", "O", "Ga", "Ga", "Ga", "O", "O", "O", "Ga", "Ga", "Ga", "O", "O", "O", "O", "O", "O", "Ga", "Ga", "Ga", "O", "O", "O", "Ga", "Ga", "Ga", "O", "O", "O", "O", "O", "O", "Ga", "Ga", "Ga", "O", "O", "O", "Ga", "Ga", "Ga", "O", "O", "O", "O", "O", "O", "Ga", "Ga", "Ga", "O", "O", "O", "Ga", "Ga", "Ga", "O", "O", "O", "O", "O", "O", "Ga", "Ga", "Ga", "O", "O", "O", "Ga", "Ga", "Ga", "O", "O", "O", "O", "O", "O", "Ga", "Ga", "Ga", "O", "O", "O", "Ga", "Ga", "Ga", "O", "O", "O", "Ga", "Ga", "Ga", "Ga", "Ga", "Ga", "Cu", "Cu", "Cu", "Cu", "Cu", "Cu", "Cu", "Ga", "Ga", "Ga", "Ga", "Ga", "Ga", "Ga", "Ga", "Ga", "Ga", "Ga", "Ga", "Ga", "Ga", "Cu", "Cu", "Cu", "Cu", "Cu", "Cu", "Cu", "Ga", "Ga", "Ga", "Ga", "Ga", "Ga", "Ga"], "cartesian_positions_angstrom": [[-4.709, 0.948, -15.82], [-6.845, 4.363, -15.78], [-1.95, 0.207, -15.8], [-1.44, 2.889, -15.781], [-9.823, 5.518, -15.697], [-4.166, 3.627, -15.77], [-7.549, 1.842, -15.633], [-8.753, 3.722, -14.34], [-2.548, 4.652, -14.206], [-6.254, -0.06, -14.156], [-5.705, 2.555, -14.115], [-5.2, 5.349, -14.11], [-9.473, 1.282, -14.088], [-3.013, 1.882, -14.027], [-1.3, 3.228, -12.619], [-7.056, 4.161, -12.583], [-4.167, 3.693, -12.516], [-7.87, 0.372, -12.483], [-1.787, 0.199, -12.487], [-4.677, 0.856, -12.47], [-4.574, 0.277, -10.708], [-7.631, 0.138, -10.687], [-1.554, 0.166, -10.661], [-7.532, 3.431, -10.235], [-1.47, 3.346, -10.171], [-4.501, 3.379, -10.137], [-6.051, 2.382, -9.826], [-9.024, 2.379, -9.838], [-2.991, 2.377, -9.702], [-6.086, 0.496, -9.485], [-9.12, 0.482, -9.48], [-3.05, 0.488, -9.465], [-7.583, 4.729, -8.845], [-1.512, 4.701, -8.841], [-4.567, 4.723, -8.811], [-7.589, 0.629, -8.1], [-4.558, 0.636, -8.088], [-1.495, 0.629, -8.089], [-9.11, 4.861, -7.433], [-6.077, 4.868, -7.417], [-3.032, 4.865, -7.413], [-6.076, 2.961, -7.083], [-9.114, 2.958, -7.093], [-3.038, 2.968, -7.043], [-7.595, 1.97, -6.801], [-1.518, 1.972, -6.791], [-4.558, 1.972, -6.788], [-1.51, 5.214, -6.26], [-7.597, 5.21, -6.261], [-4.555, 5.225, -6.254], [-7.596, 1.499, -5.026], [-4.559, 1.492, -5.019], [-1.517, 1.494, -5.021], [-1.519, 4.751, -4.484], [-7.596, 4.751, -4.484], [-4.557, 4.751, -4.484], [-9.115, 3.757, -4.196], [-6.076, 3.757, -4.196], [-3.038, 3.757, -4.196], [-9.115, 1.848, -3.866], [-6.076, 1.848, -3.866], [-3.038, 1.848, -3.866], [-1.519, 6.085, -3.178], [-7.596, 6.085, -3.178], [-4.557, 6.085, -3.178], [-7.596, 2.013, -2.462], [-4.557, 2.013, -2.462], [-1.519, 2.013, -2.462], [-7.596, 0.123, -1.775], [-4.557, 0.123, -1.775], [-1.519, 0.123, -1.775], [-9.115, 4.341, -1.445], [-6.076, 4.341, -1.445], [-3.038, 4.341, -1.445], [-7.596, 3.348, -1.156], [-4.557, 3.348, -1.156], [-1.519, 3.348, -1.156], [-9.115, 0.476, -0.616], [-6.076, 0.476, -0.616], [-3.038, 0.476, -0.616], [-7.596, 2.88, 0.616], [-4.557, 2.88, 0.616], [-1.519, 2.88, 0.616], [-9.115, 0.008, 1.156], [-6.076, 0.008, 1.156], [-3.038, 0.008, 1.156], [-9.115, 5.143, 1.445], [-6.076, 5.143, 1.445], [-3.038, 5.143, 1.445], [-9.115, 3.233, 1.775], [-6.076, 3.233, 1.775], [-3.038, 3.233, 1.775], [-9.115, 1.343, 2.462], [-6.076, 1.343, 2.462], [-3.038, 1.343, 2.462], [-7.596, 3.399, 3.178], [-4.557, 3.399, 3.178], [-1.519, 3.399, 3.178], [-7.596, 1.509, 3.866], [-4.557, 1.509, 3.866], [-1.519, 1.509, 3.866], [-9.115, 5.727, 4.196], [-6.076, 5.727, 4.196], [-3.038, 5.727, 4.196], [-7.596, 4.734, 4.484], [-4.557, 4.734, 4.484], [-1.519, 4.734, 4.484], [-9.117, 1.861, 5.022], [-6.075, 1.863, 5.019], [-3.038, 1.856, 5.027], [-7.599, 4.259, 6.255], [-4.557, 4.272, 6.261], [-1.529, 4.269, 6.261], [-6.077, 1.382, 6.788], [-9.117, 1.382, 6.792], [-3.04, 1.383, 6.801], [-7.596, 0.386, 7.046], [-1.521, 0.396, 7.094], [-4.559, 0.393, 7.084], [-9.122, 4.617, 7.416], [-6.078, 4.614, 7.418], [-3.044, 4.62, 7.434], [-9.141, 2.724, 8.091], [-6.079, 2.718, 8.09], [-3.047, 2.724, 8.101], [-7.588, 4.758, 8.814], [-1.529, 4.78, 8.845], [-4.572, 4.75, 8.845], [-7.587, 2.864, 9.468], [-1.516, 2.87, 9.482], [-4.55, 2.855, 9.486], [-7.646, 0.974, 9.709], [-1.612, 0.974, 9.841], [-4.585, 0.968, 9.828], [-7.655, 6.1, 10.141], [-1.572, 6.133, 10.178], [-4.623, 6.048, 10.237], [-9.083, 3.185, 10.665], [-3.007, 3.21, 10.688], [-6.063, 3.073, 10.711], [-5.962, 2.496, 12.475], [-2.778, 2.947, 12.481], [-8.852, 3.153, 12.492], [-7.984, 5.786, 12.523], [-5.094, 5.317, 12.584], [-0.227, 0.117, 12.63], [-7.623, 1.468, 14.032], [-1.166, 2.073, 14.095], [-6.953, 4.128, 14.117], [-4.919, 0.792, 14.12], [-4.382, 3.415, 14.16], [-9.598, 4.824, 14.213], [-3.416, 5.768, 14.351], [-3.088, 1.514, 15.652], [-2.333, 3.967, 15.695], [-7.988, 5.854, 15.776], [-9.195, 0.459, 15.785], [-8.684, 3.142, 15.81], [-5.921, 2.399, 15.825], [-5.312, 5.112, 15.795], [-5.879, 2.367, 18.293], [-8.683, 3.168, 18.271], [-2.415, 4.094, 18.211], [-5.199, 4.919, 18.276], [-8.032, 5.842, 18.245], [-0.215, 0.587, 18.28], [-3.022, 1.45, 18.185], [-7.021, 4.141, 19.859], [-9.737, 4.928, 19.842], [-3.497, 5.856, 19.84], [-4.784, 0.581, 19.86], [-7.568, 1.425, 19.876], [-1.342, 2.36, 19.874], [-4.054, 3.147, 19.86], [-5.878, 2.37, 21.447], [-8.66, 3.19, 21.5], [-2.39, 4.116, 21.449], [-5.196, 4.921, 21.421], [-8.053, 5.832, 21.539], [-0.224, 0.572, 21.434], [-3.042, 1.439, 21.469]]}}, {"contact_face": "(001)", "contact_strains_percent": [-2.7, -3.5], "area_angstrom2": 74.5, "formula": "Cu31Ga120O96", "electron_barrier_eV": 1.28, "hole_barrier_eV": 2.9, "interface_energy_J_per_m2": 1.1, "rough_electron_barriers_at_the_semiconductors_upper_and_lower_faces_from_the_field_in_its_middle_eV": [1.23, 1.34], "k_mesh": [4, 2, 1], "largest_force_eV_per_angstrom": 0.084, "relaxation_settled": true, "thickest_mixed_layer_angstrom": 0.0, "contact_atoms": 87, "contact_atoms_over_3.6_angstrom_from_the_semiconductors": 70, "structure_from_the_learned_potential": {"lattice_angstrom": [[-6.077, 0.0, 0.0], [0.0, -12.256, 0.0], [-0.063, 2.114, 40.187]], "species": ["Cu", "Cu", "Cu", "Cu", "Cu", "Cu", "Cu", "Cu", "Cu", "Cu", "Ga", "Ga", "Ga", "Ga", "Ga", "Ga", "Ga", "Ga", "O", "O", "O", "O", "Ga", "Ga", "Ga", "Ga", "O", "O", "O", "O", "Ga", "Ga", "Ga", "Ga", "O", "O", "O", "O", "O", "O", "O", "O", "Ga", "Ga", "Ga", "Ga", "O", "O", "O", "O", "Ga", "Ga", "Ga", "Ga", "O", "O", "O", "O", "O", "O", "O", "O", "Ga", "Ga", "Ga", "Ga", "O", "O", "O", "O", "Ga", "Ga", "Ga", "Ga", "O", "O", "O", "O", "O", "O", "O", "O", "Ga", "Ga", "Ga", "Ga", "O", "O", "O", "O", "Ga", "Ga", "Ga", "Ga", "O", "O", "O", "O", "O", "O", "O", "O", "Ga", "Ga", "Ga", "Ga", "O", "O", "O", "O", "Ga", "Ga", "Ga", "Ga", "O", "O", "O", "O", "O", "O", "O", "O", "Ga", "Ga", "Ga", "Ga", "O", "O", "O", "O", "Ga", "Ga", "Ga", "Ga", "O", "O", "O", "O", "O", "O", "O", "O", "Ga", "Ga", "Ga", "Ga", "O", "O", "O", "O", "Ga", "Ga", "Ga", "Ga", "O", "O", "O", "O", "O", "O", "O", "O", "Ga", "Ga", "Ga", "Ga", "O", "O", "O", "O", "Ga", "Ga", "Ga", "Ga", "O", "O", "O", "O", "Ga", "Ga", "Ga", "Ga", "Ga", "Ga", "Ga", "Ga", "Cu", "Cu", "Cu", "Cu", "Cu", "Cu", "Cu", "Cu", "Cu", "Cu", "Cu", "Ga", "Ga", "Ga", "Ga", "Ga", "Ga", "Ga", "Ga", "Ga", "Ga", "Ga", "Ga", "Ga", "Ga", "Ga", "Ga", "Ga", "Ga", "Ga", "Ga", "Cu", "Cu", "Cu", "Cu", "Cu", "Cu", "Cu", "Cu", "Cu", "Cu", "Ga", "Ga", "Ga", "Ga", "Ga", "Ga", "Ga", "Ga", "Ga", "Ga", "Ga", "Ga", "Ga", "Ga", "Ga", "Ga", "Ga", "Ga", "Ga", "Ga"], "cartesian_positions_angstrom": [[-5.467, -8.611, -14.39], [-5.156, -2.466, -14.306], [-0.574, -6.327, -14.319], [-2.962, -7.415, -14.297], [-1.73, -9.846, -14.228], [-4.053, -10.964, -14.195], [-0.299, -0.098, -14.186], [-4.216, -4.867, -14.132], [-2.722, -1.136, -14.108], [-1.52, -3.923, -13.969], [-3.4, -2.935, -12.567], [-3.894, -8.901, -12.584], [-1.054, -8.126, -12.556], [-1.845, -11.55, -12.497], [-0.728, -2.054, -12.497], [-2.76, -5.791, -12.486], [-4.609, -0.304, -12.476], [-5.913, -5.17, -12.394], [-1.589, -12.044, -10.739], [-6.032, -5.877, -10.712], [-2.988, -5.946, -10.68], [-4.579, -12.185, -10.683], [-1.455, -8.858, -10.197], [-4.483, -8.904, -10.192], [-0.09, -2.72, -10.16], [-3.102, -2.792, -10.138], [-6.022, -9.902, -9.883], [-4.656, -3.744, -9.779], [-2.958, -9.895, -9.796], [-1.567, -3.769, -9.756], [-0.025, -11.784, -9.515], [-4.542, -5.651, -9.471], [-3.054, -11.794, -9.474], [-1.497, -5.655, -9.458], [-4.547, -7.553, -8.881], [-1.493, -7.544, -8.845], [-3.045, -1.435, -8.845], [-0.035, -1.402, -8.831], [-4.559, -11.631, -8.121], [-1.518, -11.638, -8.115], [-3.048, -5.51, -8.096], [-6.07, -5.518, -8.09], [-3.037, -7.412, -7.414], [-4.563, -1.269, -7.411], [-6.077, -7.414, -7.412], [-1.521, -1.274, -7.405], [-0.003, -9.32, -7.126], [-3.043, -9.312, -7.099], [-4.554, -3.174, -7.087], [-1.515, -3.179, -7.076], [-1.523, -10.303, -6.798], [-4.561, -10.303, -6.795], [-6.071, -4.171, -6.786], [-3.036, -4.169, -6.783], [-4.558, -7.057, -6.274], [-3.041, -0.902, -6.268], [-1.521, -7.05, -6.269], [0.001, -0.901, -6.264], [-4.559, -10.777, -5.032], [-3.039, -4.658, -5.025], [-1.519, -10.776, -5.033], [0.002, -4.656, -5.026], [-4.557, -7.505, -4.484], [-3.038, -1.377, -4.484], [-1.519, -7.505, -4.484], [0.0, -1.377, -4.484], [-4.557, -2.371, -4.196], [-3.038, -8.498, -4.196], [-1.519, -2.371, -4.196], [0.0, -8.498, -4.196], [-4.557, -4.28, -3.866], [-3.038, -10.408, -3.866], [-1.519, -4.28, -3.866], [0.0, -10.408, -3.866], [-4.557, -6.171, -3.178], [-3.038, -0.043, -3.178], [-1.519, -6.171, -3.178], [0.0, -0.043, -3.178], [-4.557, -10.242, -2.462], [-3.038, -4.115, -2.462], [-1.519, -10.242, -2.462], [0.0, -4.115, -2.462], [-4.557, -12.133, -1.775], [-3.038, -6.005, -1.775], [-1.519, -12.133, -1.775], [0.0, -6.005, -1.775], [-4.557, -1.787, -1.445], [-3.038, -7.915, -1.445], [-1.519, -1.787, -1.445], [0.0, -7.915, -1.445], [-4.557, -8.908, -1.156], [-3.038, -2.78, -1.156], [-1.519, -8.908, -1.156], [0.0, -2.78, -1.156], [-4.557, -5.652, -0.616], [-3.038, -11.78, -0.616], [-1.519, -5.652, -0.616], [0.0, -11.78, -0.616], [-4.557, -9.376, 0.616], [-3.038, -3.248, 0.616], [-1.519, -9.376, 0.616], [0.0, -3.248, 0.616], [-4.557, -6.119, 1.156], [-3.038, -12.247, 1.156], [-1.519, -6.119, 1.156], [0.0, -12.247, 1.156], [-4.557, -0.985, 1.445], [-3.038, -7.113, 1.445], [-1.519, -0.985, 1.445], [0.0, -7.113, 1.445], [-4.557, -2.894, 1.775], [-3.038, -9.022, 1.775], [-1.519, -2.894, 1.775], [0.0, -9.022, 1.775], [-4.557, -4.785, 2.462], [-3.038, -10.913, 2.462], [-1.519, -4.785, 2.462], [0.0, -10.913, 2.462], [-4.557, -8.857, 3.178], [-3.038, -2.729, 3.178], [-1.519, -8.857, 3.178], [0.0, -2.729, 3.178], [-4.557, -10.747, 3.866], [-3.038, -4.619, 3.866], [-1.519, -10.747, 3.866], [0.0, -4.619, 3.866], [-4.557, -0.401, 4.196], [-3.038, -6.529, 4.196], [-1.519, -0.401, 4.196], [0.0, -6.529, 4.196], [-4.557, -7.522, 4.484], [-3.038, -1.394, 4.484], [-1.519, -7.522, 4.484], [0.0, -1.394, 4.484], [-4.559, -4.234, 5.024], [-3.04, -10.388, 5.038], [-1.518, -4.232, 5.023], [0.003, -10.387, 5.037], [-4.56, -8.006, 6.261], [-3.039, -1.833, 6.274], [-1.516, -8.011, 6.264], [0.001, -1.825, 6.281], [-1.52, -4.726, 6.779], [-4.561, -4.725, 6.782], [-6.071, -10.855, 6.801], [-3.035, -10.854, 6.804], [-3.041, -5.72, 7.057], [-0.002, -5.725, 7.066], [-1.514, -11.839, 7.12], [-4.554, -11.825, 7.18], [-3.037, -7.624, 7.398], [-6.072, -7.63, 7.406], [-1.523, -1.484, 7.417], [-4.557, -1.483, 7.418], [-4.566, -3.376, 8.086], [-1.51, -3.38, 8.089], [-3.045, -9.524, 8.122], [-6.071, -9.533, 8.134], [-1.514, -7.463, 8.816], [-4.525, -7.489, 8.815], [-3.07, -1.352, 8.857], [-0.008, -1.342, 8.898], [-3.063, -3.251, 9.457], [-1.508, -9.356, 9.468], [-0.015, -3.255, 9.47], [-4.532, -9.352, 9.522], [-2.99, -5.138, 9.727], [-5.99, -5.161, 9.746], [-1.61, -11.255, 9.834], [-4.621, -11.231, 10.044], [-1.46, -6.114, 10.116], [-4.474, -6.167, 10.14], [-0.101, -0.013, 10.222], [-3.097, -0.067, 10.232], [-6.065, -8.918, 10.667], [-1.567, -2.983, 10.678], [-2.959, -9.062, 10.726], [-4.602, -3.058, 10.718], [-4.714, -3.826, 12.381], [-6.087, -8.562, 12.468], [-1.778, -3.192, 12.475], [-3.87, -6.82, 12.474], [-2.684, -9.572, 12.486], [-3.497, -0.94, 12.549], [-1.177, -5.998, 12.54], [-0.803, -0.112, 12.608], [-4.793, -10.951, 12.723], [-3.022, -5.054, 13.993], [-1.913, -7.779, 14.099], [-0.343, -4.112, 14.128], [-0.621, -10.208, 14.154], [-4.32, -8.853, 14.162], [-2.844, -11.41, 14.22], [-4.004, -2.696, 14.337], [-1.637, -1.595, 14.325], [-5.543, -6.551, 14.287], [-5.217, -0.461, 14.402], [-3.424, -0.942, 16.03], [-1.028, -11.985, 15.931], [-4.752, -10.737, 15.867], [-2.239, -3.466, 15.925], [-5.919, -2.264, 15.935], [-3.644, -7.075, 15.847], [-1.255, -5.888, 15.826], [-4.728, -4.664, 15.882], [-2.409, -9.542, 15.892], [-6.11, -8.365, 15.922], [-3.539, -0.987, 18.489], [-1.117, -12.018, 18.43], [-4.762, -10.802, 18.389], [-2.336, -3.435, 18.407], [-5.968, -2.202, 18.42], [-3.552, -7.136, 18.369], [-1.126, -5.9, 18.363], [-4.778, -4.673, 18.377], [-2.333, -9.578, 18.383], [-5.974, -8.352, 18.399], [-1.71, -1.599, 20.131], [-5.371, -0.366, 20.122], [-2.934, -11.394, 20.117], [-0.513, -4.038, 20.079], [-4.158, -2.841, 20.112], [-1.73, -7.747, 20.069], [-5.373, -6.511, 20.065], [-2.958, -5.279, 20.061], [-0.508, -10.172, 20.095], [-4.154, -8.969, 20.088], [-3.54, -0.985, 21.832], [-1.11, -12.004, 21.824], [-4.761, -10.792, 21.789], [-2.333, -3.447, 21.795], [-5.967, -2.209, 21.813], [-3.548, -7.122, 21.751], [-1.127, -5.896, 21.708], [-4.775, -4.679, 21.774], [-2.328, -9.568, 21.796], [-5.975, -8.342, 21.784], [-3.4, -0.988, 24.372], [-1.037, -12.06, 24.346], [-4.65, -10.769, 24.272], [-2.405, -3.423, 24.286], [-5.999, -2.235, 24.303], [-3.632, -7.133, 24.243], [-1.234, -5.945, 24.172], [-4.809, -4.634, 24.266], [-2.281, -9.577, 24.28], [-6.004, -8.402, 24.287]]}, "structure_relaxed_in_r2scan": {"lattice_angstrom": [[-6.077, 0.0, 0.0], [0.0, -12.256, 0.0], [-0.109, 2.141, 40.198]], "species": ["Cu", "Cu", "Cu", "Cu", "Cu", "Cu", "Cu", "Cu", "Cu", "Cu", "Ga", "Ga", "Ga", "Ga", "Ga", "Ga", "Ga", "Ga", "O", "O", "O", "O", "Ga", "Ga", "Ga", "Ga", "O", "O", "O", "O", "Ga", "Ga", "Ga", "Ga", "O", "O", "O", "O", "O", "O", "O", "O", "Ga", "Ga", "Ga", "Ga", "O", "O", "O", "O", "Ga", "Ga", "Ga", "Ga", "O", "O", "O", "O", "O", "O", "O", "O", "Ga", "Ga", "Ga", "Ga", "O", "O", "O", "O", "Ga", "Ga", "Ga", "Ga", "O", "O", "O", "O", "O", "O", "O", "O", "Ga", "Ga", "Ga", "Ga", "O", "O", "O", "O", "Ga", "Ga", "Ga", "Ga", "O", "O", "O", "O", "O", "O", "O", "O", "Ga", "Ga", "Ga", "Ga", "O", "O", "O", "O", "Ga", "Ga", "Ga", "Ga", "O", "O", "O", "O", "O", "O", "O", "O", "Ga", "Ga", "Ga", "Ga", "O", "O", "O", "O", "Ga", "Ga", "Ga", "Ga", "O", "O", "O", "O", "O", "O", "O", "O", "Ga", "Ga", "Ga", "Ga", "O", "O", "O", "O", "Ga", "Ga", "Ga", "Ga", "O", "O", "O", "O", "O", "O", "O", "O", "Ga", "Ga", "Ga", "Ga", "O", "O", "O", "O", "Ga", "Ga", "Ga", "Ga", "O", "O", "O", "O", "Ga", "Ga", "Ga", "Ga", "Ga", "Ga", "Ga", "Ga", "Cu", "Cu", "Cu", "Cu", "Cu", "Cu", "Cu", "Cu", "Cu", "Cu", "Cu", "Ga", "Ga", "Ga", "Ga", "Ga", "Ga", "Ga", "Ga", "Ga", "Ga", "Ga", "Ga", "Ga", "Ga", "Ga", "Ga", "Ga", "Ga", "Ga", "Ga", "Cu", "Cu", "Cu", "Cu", "Cu", "Cu", "Cu", "Cu", "Cu", "Cu", "Ga", "Ga", "Ga", "Ga", "Ga", "Ga", "Ga", "Ga", "Ga", "Ga", "Ga", "Ga", "Ga", "Ga", "Ga", "Ga", "Ga", "Ga", "Ga", "Ga"], "cartesian_positions_angstrom": [[-5.472, -8.632, -14.382], [-5.109, -2.439, -14.281], [-0.489, -6.332, -14.319], [-2.882, -7.431, -14.318], [-1.707, -9.858, -14.218], [-4.023, -10.959, -14.126], [-0.274, -0.077, -14.18], [-4.188, -4.861, -14.101], [-2.665, -1.173, -14.113], [-1.549, -3.951, -13.979], [-3.388, -2.944, -12.554], [-3.924, -8.781, -12.589], [-1.009, -8.146, -12.562], [-1.885, -11.57, -12.506], [-0.7, -2.117, -12.494], [-2.81, -5.923, -12.46], [-4.583, -0.395, -12.48], [-5.943, -5.141, -12.381], [-1.588, -12.036, -10.737], [-6.044, -5.849, -10.687], [-3.002, -5.925, -10.643], [-4.58, -12.198, -10.686], [-1.443, -8.84, -10.221], [-4.477, -8.888, -10.206], [-0.11, -2.714, -10.154], [-3.114, -2.795, -10.139], [-6.014, -9.894, -9.872], [-4.672, -3.732, -9.745], [-2.951, -9.883, -9.809], [-1.58, -3.757, -9.699], [-0.024, -11.776, -9.532], [-4.552, -5.635, -9.454], [-3.056, -11.782, -9.486], [-1.502, -5.64, -9.44], [-4.551, -7.547, -8.855], [-1.495, -7.539, -8.828], [-3.048, -1.427, -8.828], [-0.036, -1.394, -8.812], [-4.556, -11.62, -8.12], [-1.522, -11.626, -8.113], [-3.054, -5.502, -8.072], [-6.075, -5.51, -8.066], [-3.039, -7.404, -7.423], [-4.564, -1.253, -7.424], [-6.078, -7.408, -7.418], [-1.523, -1.256, -7.416], [-0.004, -9.311, -7.1], [-3.044, -9.304, -7.085], [-4.556, -3.157, -7.057], [-1.516, -3.158, -7.037], [-1.525, -10.295, -6.806], [-4.561, -10.296, -6.802], [-6.073, -4.153, -6.786], [-3.037, -4.151, -6.783], [-4.56, -7.059, -6.262], [-3.042, -0.896, -6.257], [-1.523, -7.052, -6.258], [0.001, -0.893, -6.253], [-4.558, -10.758, -5.025], [-3.039, -4.64, -5.016], [-1.52, -10.757, -5.026], [0.002, -4.64, -5.017], [-4.557, -7.505, -4.484], [-3.038, -1.377, -4.484], [-1.519, -7.505, -4.484], [0.0, -1.377, -4.484], [-4.557, -2.371, -4.196], [-3.038, -8.498, -4.196], [-1.519, -2.371, -4.196], [0.0, -8.498, -4.196], [-4.557, -4.28, -3.866], [-3.038, -10.408, -3.866], [-1.519, -4.28, -3.866], [0.0, -10.408, -3.866], [-4.557, -6.171, -3.178], [-3.038, -0.043, -3.178], [-1.519, -6.171, -3.178], [0.0, -0.043, -3.178], [-4.557, -10.242, -2.462], [-3.038, -4.115, -2.462], [-1.519, -10.242, -2.462], [0.0, -4.115, -2.462], [-4.557, -12.133, -1.775], [-3.038, -6.005, -1.775], [-1.519, -12.133, -1.775], [0.0, -6.005, -1.775], [-4.557, -1.787, -1.445], [-3.038, -7.915, -1.445], [-1.519, -1.787, -1.445], [0.0, -7.915, -1.445], [-4.557, -8.908, -1.156], [-3.038, -2.78, -1.156], [-1.519, -8.908, -1.156], [0.0, -2.78, -1.156], [-4.557, -5.652, -0.616], [-3.038, -11.78, -0.616], [-1.519, -5.652, -0.616], [0.0, -11.78, -0.616], [-4.557, -9.376, 0.616], [-3.038, -3.248, 0.616], [-1.519, -9.376, 0.616], [0.0, -3.248, 0.616], [-4.557, -6.119, 1.156], [-3.038, -12.247, 1.156], [-1.519, -6.119, 1.156], [0.0, -12.247, 1.156], [-4.557, -0.985, 1.445], [-3.038, -7.113, 1.445], [-1.519, -0.985, 1.445], [0.0, -7.113, 1.445], [-4.557, -2.894, 1.775], [-3.038, -9.022, 1.775], [-1.519, -2.894, 1.775], [0.0, -9.022, 1.775], [-4.557, -4.785, 2.462], [-3.038, -10.913, 2.462], [-1.519, -4.785, 2.462], [0.0, -10.913, 2.462], [-4.557, -8.857, 3.178], [-3.038, -2.729, 3.178], [-1.519, -8.857, 3.178], [0.0, -2.729, 3.178], [-4.557, -10.747, 3.866], [-3.038, -4.619, 3.866], [-1.519, -10.747, 3.866], [0.0, -4.619, 3.866], [-4.557, -0.401, 4.196], [-3.038, -6.529, 4.196], [-1.519, -0.401, 4.196], [0.0, -6.529, 4.196], [-4.557, -7.522, 4.484], [-3.038, -1.394, 4.484], [-1.519, -7.522, 4.484], [0.0, -1.394, 4.484], [-4.56, -4.256, 5.016], [-3.039, -10.406, 5.029], [-1.519, -4.256, 5.016], [0.002, -10.405, 5.028], [-4.562, -8.014, 6.25], [-3.039, -1.842, 6.26], [-1.518, -8.016, 6.252], [0.0, -1.833, 6.266], [-1.523, -4.75, 6.781], [-4.564, -4.75, 6.782], [-6.075, -10.867, 6.804], [-3.036, -10.868, 6.806], [-3.044, -5.746, 7.028], [-0.005, -5.748, 7.044], [-1.517, -11.855, 7.097], [-4.557, -11.844, 7.134], [-3.038, -7.648, 7.411], [-6.074, -7.65, 7.419], [-1.522, -1.5, 7.425], [-4.56, -1.498, 7.422], [-4.566, -3.394, 8.063], [-1.51, -3.399, 8.07], [-3.046, -9.539, 8.113], [-6.078, -9.547, 8.126], [-1.514, -7.477, 8.805], [-4.529, -7.507, 8.801], [-3.069, -1.368, 8.832], [-0.014, -1.357, 8.868], [-3.063, -3.271, 9.441], [-1.51, -9.375, 9.479], [-0.012, -3.274, 9.456], [-4.538, -9.377, 9.53], [-2.987, -5.156, 9.686], [-5.983, -5.177, 9.724], [-1.624, -11.272, 9.836], [-4.632, -11.256, 9.977], [-1.456, -6.122, 10.127], [-4.467, -6.184, 10.141], [-0.11, -0.032, 10.233], [-3.118, -0.087, 10.238], [-6.068, -8.941, 10.672], [-1.561, -3.003, 10.647], [-2.969, -9.076, 10.715], [-4.595, -3.076, 10.688], [-4.676, -3.849, 12.365], [-6.07, -8.527, 12.48], [-1.73, -3.086, 12.464], [-3.904, -6.749, 12.488], [-2.68, -9.539, 12.498], [-3.509, -0.9, 12.554], [-1.18, -6.016, 12.538], [-0.721, -0.137, 12.622], [-4.768, -10.89, 12.844], [-2.967, -5.046, 14.017], [-1.933, -7.764, 14.12], [-0.349, -4.127, 14.103], [-0.621, -10.175, 14.178], [-4.317, -8.847, 14.207], [-2.792, -11.422, 14.23], [-4.015, -2.692, 14.319], [-1.643, -1.571, 14.332], [-5.574, -6.573, 14.286], [-5.17, -0.448, 14.419], [-3.409, -0.94, 16.033], [-0.999, -11.985, 15.924], [-4.73, -10.748, 15.897], [-2.243, -3.451, 15.915], [-5.914, -2.262, 15.911], [-3.65, -7.049, 15.84], [-1.249, -5.886, 15.829], [-4.728, -4.664, 15.858], [-2.411, -9.536, 15.893], [-6.117, -8.364, 15.939], [-3.54, -0.969, 18.489], [-1.123, -11.993, 18.437], [-4.769, -10.793, 18.424], [-2.332, -3.413, 18.414], [-5.962, -2.186, 18.417], [-3.548, -7.131, 18.364], [-1.115, -5.886, 18.362], [-4.776, -4.655, 18.372], [-2.344, -9.57, 18.408], [-5.971, -8.344, 18.415], [-1.702, -1.589, 20.153], [-5.389, -0.357, 20.142], [-2.942, -11.407, 20.143], [-0.516, -4.032, 20.089], [-4.145, -2.825, 20.117], [-1.72, -7.71, 20.07], [-5.353, -6.499, 20.068], [-2.962, -5.272, 20.064], [-0.518, -10.158, 20.107], [-4.146, -8.957, 20.108], [-3.548, -0.97, 21.864], [-1.115, -11.985, 21.858], [-4.77, -10.776, 21.808], [-2.33, -3.443, 21.805], [-5.959, -2.203, 21.834], [-3.544, -7.119, 21.779], [-1.119, -5.886, 21.729], [-4.773, -4.668, 21.798], [-2.323, -9.548, 21.805], [-5.972, -8.326, 21.795], [-3.423, -0.964, 24.408], [-1.039, -12.046, 24.385], [-4.652, -10.73, 24.305], [-2.4, -3.398, 24.311], [-6.003, -2.195, 24.342], [-3.648, -7.121, 24.29], [-1.236, -5.93, 24.184], [-4.803, -4.62, 24.307], [-2.301, -9.551, 24.317], [-6.015, -8.377, 24.312]]}}], "notes_on_the_results": {"notes": ["the valence edge is the highest level on the k-mesh, without spin–orbit coupling, so the gap and the hole barrier may be a little over this method's converged values"]}, "run_times": ["structure search with the learned potential PET-MAD, 3 runs (181 to 247 atoms): 994 to 1,275 s each on 16 vCPUs (AMD EPYC).", "r²SCAN relaxation, 3 runs (181 to 247 atoms): 398 to 741 s each on 16 vCPUs (AMD EPYC).", "r²SCAN single point (239 atoms): 1,190 s on 16 vCPUs (AMD EPYC).", "r²SCAN single point (181 atoms): 338 s on 16 vCPUs (AMD EPYC).", "r²SCAN single point (247 atoms): 128 s on 60 vCPUs (AMD EPYC)."]}